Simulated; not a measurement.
{"formula": "Sr2NiPt4Sn3", "space_group": "P-4m2", "property": "magnetic moments under pressure", "method": {"name": "r²SCAN, from cells of slightly less and more volume with the shape and atoms relaxed, at 0 K", "program": "dft", "known_error": "In our tests of r²SCAN on three strongly magnetic metals, the net moment's fall with pressure was within 12% of the measured one in two of them, but three times too small in YFe₂, and in 29 crystals whose d ln m/d ln V was 1 or more, another meta-GGA found no magnetic order in half, and typically differed by a factor of two in the rest."}, "notes": ["The values leave out spin–orbit coupling.", "The remaining notes are on the crystal's structure and ground state.", "r²SCAN can give a metal moments that are too large, or that the real one lacks, and can choose the wrong order."], "caution": "Some of these results are doubtful; see the notes after them.", "structure": {"cell": {"a": 4.528, "c": 10.728}, "sites": [["Sr", "2g", 0, 0.5, 0.2435], ["Ni", "1a", 0, 0, 0], ["Pt", "1c", 0.5, 0.5, 0.5], ["Pt", "1d", 0, 0, 0.5], ["Pt", "2g", 0, 0.5, 0.8761], ["Sn", "1b", 0.5, 0.5, 0], ["Sn", "2g", 0, 0.5, 0.6307]], "relaxed_in": "r²SCAN", "starting_structure": "a calculated one from the Alexandria database"}, "values": {"log_moment_slope_with_log_volume": 2.05, "hydrostatic_bulk_modulus_GPa": 93.9}, "ground_state": {"method": "r²SCAN", "program": "dft", "energy_above_hull_meV_per_atom": 89, "magnetic_order": "antiferromagnetic"}, "notes_on_the_results": {"notes": ["With 2% less and more volume (steps of 0.02 in ln V), and the shape and atoms relaxed, in the same magnetic order, the pressure changes by +1.93 and −1.82 GPa, which is a bulk modulus of 93.9 GPa. Each 1% of volume changes a by 0.53% and c by −0.07%.", "The integral of the spin density's size, which is 0.13 μB per atom, changes by −4.72% when squeezed and by +3.47% when stretched, so d ln m/d ln V is 2.05.", "Its elastic constants didn't settle whether the structure is mechanically stable, and these results are for it with its symmetry kept.", "The remaining notes are on the crystal's structure and ground state.", "In its magnetic order, a distortion strains the crystal by up to 0.4% and shifts atoms by up to 0.05 Å, which is averaged out in the structure that is given."]}, "run_times": {"this_property": ["r²SCAN relaxation in a fixed cell, 8 runs (20 atoms, 216 k-points, spin-polarised): from 1.7 min (2 steps) to 4.4 min (4 steps) on 16 vCPUs (Intel Xeon), summing to 21 min."]}}